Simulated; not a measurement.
{"formula": "Ag2Ti4O9", "space_group": "C2/m", "property": "relaxed structure and formation energy", "method": {"name": "r²SCAN", "program": "dft", "known_error": "On oxides and halides in our tests, it missed measured formation enthalpies by 0.07 eV per atom and volumes by 1% on average. Its competing phases and elements may have used one too. Put on one zero, their energies agreed within 0.13 meV per atom in nine of ten, but about one magnetic run in fifty ended in another state."}, "notes": ["The hull is built from a list of measured and predicted phases of these elements, in the same method. Most of those were relaxed by a learned potential and then loosely by DFT, which in a few left the potential's cell as it was.", "In our tests the cohesive energies of 22 transition metals missed by 0.4 eV per atom on average, and a compound carries its elements' errors in proportion.", "A label such as Ag1 counts that element's sites, in the structure's order.", "The formation energy is relative to fcc Ag, ω-Ti (lower in r²SCAN than its usual form) and O₂ molecules.", "Our list of phases has no other structure of this formula, so none was compared.", "r²SCAN puts Cu's and Ag's filled d levels too high, so such a compound's gap is typically 0.8 to 1.5 eV too narrow, and can close."], "values": {"formation_energy_eV_per_atom": -2.671, "energy_above_hull_meV_per_atom": 20, "cohesive_energy_eV_per_atom": 6.01, "band_gap_eV": 1.96, "gap_is_direct": false, "least_direct_gap_eV": 1.98, "density_g_per_cm3": 4.92, "volume_Å3_per_atom": 12.41, "magnetic_order": "none", "dimensions_of_bonding": 3, "is_polar": false, "nearest_neighbours_Å": {"Ti–O": 1.72, "Ag–O": 2.28}, "neighbours": {"Ag1": "4 O (2 at 2.36 and 2 at 2.43 Å) and 2 Ag at 3.02 and 3.20 Å [AgO₄ square, angles 78 to 104°]", "Ag2": "4 O (2 at 2.28 and 2 at 2.47 Å) and 1 Ag at 3.02 Å [AgO₄, all to one side, with angles of 75, 98, 110 and 166°]", "Ti1": "6 O (1 at 1.73, 4 at 1.95 to 2.01 and 1 at 2.34 Å) [TiO₆ octahedron, uneven bonds, angles 74 to 106°]", "Ti2 and Ti3": "6 O at 1.77 to 2.25 Å [TiO₆ octahedron, uneven bonds, angles 76 to 108°]", "Ti4": "6 O at 1.72 to 2.37 Å [TiO₆ octahedron, uneven bonds, angles 73 to 107°]", "O1": "3 Ti (2 at 1.95 and 1 at 2.01 Å)", "O2": "4 Ti (2 at 1.94, 1 at 2.13 and 1 at 2.34 Å)", "O3": "4 Ti (2 at 1.94, 1 at 2.19 and 1 at 2.25 Å, the nearest two 148° apart)", "O4": "4 Ti (2 at 1.95, 1 at 2.09 and 1 at 2.37 Å)", "O5": "2 Ti at 1.73 and 1.92 Å (178° apart)", "O6 and O7": "2 Ti at 1.80 to 1.99 Å (109 to 111° apart) and 2 Ag at 2.43 to 2.47 Å", "O8": "2 Ti at 1.77 and 2.17 Å and 2 Ag at 2.36 Å", "O9": "1 Ti at 1.72 Å and 2 Ag at 2.28 Å"}, "shortest_distances_of_other_pairs_Å": {"Ti–Ti": 3.1, "Ag–Ti": 3.54}, "lowest_mixture_of_other_formulas": [{"formula": "TiO2", "space_group": "I4_1/amd", "share_of_atoms": 0.8, "formation_energy_eV_per_atom": -3.326, "structure_is_from": "the Materials Project"}, {"formula": "Ag2O", "space_group": "Pn-3m", "share_of_atoms": 0.2, "formation_energy_eV_per_atom": -0.148, "structure_is_from": "the Materials Project"}], "energy_above_that_mixture_meV_per_atom": 20}, "structure": {"cell": {"a": 17.558, "b": 3.721, "c": 12.132, "beta": 110.05}, "sites": [["Ag", "4i", 0.0187, 0, 0.38], ["Ag", "4i", 0.0599, 0, 0.1582], ["Ti", "4i", 0.2564, 0, 0.8363], ["Ti", "4i", 0.3017, 0, 0.6085], ["Ti", "4i", 0.3454, 0, 0.3818], ["Ti", "4i", 0.3854, 0, 0.1441], ["O", "4i", 0.144, 0, 0.8439], ["O", "4i", 0.1873, 0, 0.6333], ["O", "4i", 0.229, 0, 0.421], ["O", "4i", 0.2708, 0, 0.2058], ["O", "4i", 0.3189, 0, 0.9815], ["O", "4i", 0.3437, 0, 0.7662], ["O", "4i", 0.3881, 0, 0.5505], ["O", "4i", 0.4306, 0, 0.3348], ["O", "4i", 0.4813, 0, 0.136]], "relaxed_in": "r²SCAN", "before_relaxation": {"source": "a calculated one from the Materials Cloud three-dimensional crystals database, as copied in the data set Massive Atomic Diversity", "space_group": "C2/m", "cell": {"a": 17.481, "b": 3.701, "c": 12.149, "beta": 110.75}, "sites": [["Ag", "4i", 0.0179, 0, 0.3851], ["Ag", "4i", 0.0588, 0, 0.1714], ["Ti", "4i", 0.2577, 0, 0.8364], ["Ti", "4i", 0.3025, 0, 0.6091], ["Ti", "4i", 0.3454, 0, 0.3831], ["Ti", "4i", 0.385, 0, 0.1467], ["O", "4i", 0.1446, 0, 0.8419], ["O", "4i", 0.1877, 0, 0.6324], ["O", "4i", 0.2289, 0, 0.4212], ["O", "4i", 0.2702, 0, 0.2066], ["O", "4i", 0.3195, 0, 0.9832], ["O", "4i", 0.3452, 0, 0.7677], ["O", "4i", 0.3893, 0, 0.552], ["O", "4i", 0.4314, 0, 0.3374], ["O", "4i", 0.4824, 0, 0.1414]]}}, "notes_on_the_results": {"notes": ["DFT reaches this structure both by itself and after a learned potential has taken the relaxation's first steps. No distortion of lower symmetry was looked for, except any that an order of spins or orbitals brings, so the crystal may be unstable against one.", "Through its 4 O, Ag1 shares edges with 2 Ag, and corners with 8 Ti. Through its 4 O, Ag2 shares edges with 2 Ag, and corners with 6 Ti. Through its 6 O, Ti1 shares edges with 5 Ti, and corners with 2 Ag and 3 Ti (Ti–O–Ti 146 to 178°). Through their 6 O, Ti2 and Ti3 each share edges with 6 Ti, and corners with 4 Ag and 2 Ti (Ti–O–Ti 148°). Through its 6 O, Ti4 shares edges with 3 Ti, and corners with 4 Ag and 3 Ti (Ti–O–Ti 145 to 178°).", "The TiO₂ in the mixture lies 14 meV per atom below its usual form, which is in space group P4_2/mnm (COD 9001681).", "No moments survive from a start with parallel spins.", "The band gap is indirect, from the zone-boundary point k = (0, 0, 0.5) to the zone-boundary point k = (1, 0, 0). The least direct gap lies at Γ. Here k is in the reciprocal axes of the conventional cell."]}, "run_times": {"relaxation_and_ground_state": ["The learned potential PET-MAD, first guess at the structure, which DFT may not use (30 atoms): 15 s on 4 vCPUs (AMD EPYC).", "r²SCAN single point, 3 runs (30 atoms): from 42 s to 97 s (both of those: 36 k-points, spin-polarised) on 4 vCPUs (Intel Xeon), summing to 3.1 min.", "r²SCAN relaxation, 2 runs (30 atoms): 26 s (24 k-points, 7 steps) and 41 s (36 k-points, 8 steps) on 4 vCPUs.", "r²SCAN single point with band energies, 2 runs (30 atoms, 36 k-points): 30 s (bands at 27 k-points) and 43 s (bands at 63 k-points) on 4 vCPUs.", "Together these used 23 vCPU-minutes."]}}